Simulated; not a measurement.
{"formula": "Ta3H2", "space_group": "C2/m", "property": "orbital make-up of the electronic states", "method": {"name": "r²SCAN, with Löwdin's projections of the states", "program": "our DFT code", "known_error": "In our tests on 61 crystals, our DFT code and VASP agreed within 0.05 eV on a centre and 1 point on a share nine times in ten, but another choice of orbitals often changes a share by 10 to 60% of itself, and typically moves a centre by 0.1 eV, or by 0.3 for an early metal's d and 0.7 for a metal's p."}, "notes": ["Our DFT code projects the states on free atoms' orbitals, made orthogonal by Löwdin's method, and our own script averages over energy, so counts and shares are approximate.", "A shell's centre is the mean energy of the middle 80% of its filled states, over all its element's atoms, and its marks are the means around their 10% and 90% points. Its count includes its share of the bonds, so a formally empty shell has one too.", "Energies are from the Fermi level, and states are counted down to −12 eV, or −17 for Ta 5d. A shell may have gaps between its marks, so its centre is a mean and needn't be a level. Weight in a distant band can pull a mark far out, and the centre too.", "Densities of states are of both spins, and are converged to about 5%, except beside narrow peaks and in dips. Those at the Fermi level are averaged over about 0.1 eV, so beside a steep edge they take in its tail.", "The rest of the states lies in shells that aren't named, such as most elements' outer s, or in no orbital, as between the atoms. Most metals' empty p shells aren't projected on, so their neighbours' counts and shares take in part of that weight.", "These states are calculated without spin–orbit coupling, which would split Ta 5d."], "structure": {"cell": {"a": 8.453, "b": 4.797, "c": 2.906, "beta": 91.11}, "sites": [["Ta", "2a", 0, 0, 0], ["Ta", "4i", 0.3261, 0, 0.3279], ["H", "4h", 0, 0.2605, 0.5]], "relaxed_in": "r²SCAN", "starting_structure": "a calculated one from the Alexandria database"}, "values": {"filled_shells": {"Ta 5d": {"electrons_per_atom": 4.1, "centre_eV": -2.14, "lower_mark_eV": -5.9, "upper_mark_eV": -0.5}, "H 1s": {"electrons_per_atom": 1.1, "centre_eV": -7.52, "lower_mark_eV": -9.4, "upper_mark_eV": -3.9}}, "states_at_the_fermi_level_per_eV_per_atom": 0.38, "mean_states_per_eV_per_atom_in_ranges_from_the_fermi_level": {"−1.5 to 0 eV": 0.66, "−0.3 to 0 eV": 0.5, "0 to 0.3 eV": 0.28, "0 to 1.5 eV": 0.26}, "shares_at_the_fermi_level_percent": {"Ta 5d": 92, "H 1s": 1, "the rest": 7}, "states_at_the_fermi_level_per_eV_per_atom_of_its_element": {"Ta 5d": 0.58, "H 1s": 0.01}}, "ground_state": {"method": "r²SCAN", "program": "our DFT code", "energy_above_hull_meV_per_atom": 12, "magnetic_order": "none"}, "notes_on_the_results": {"notes": ["Within 1.5 eV of the Fermi level the density of states, per eV and atom and averaged over about 0.1 eV, is highest (0.87) at −0.90 eV. It stays above half of that from −2.58 to −0.08 eV, which reaches beyond those 1.5 eV. Within 1.5 eV of the Fermi level it is lowest (0.13) at +0.45 eV."]}, "run_times": {"this_property": ["Our DFT code, r²SCAN single point with density of states (5 atoms, 972 k-points, 5,888-point k-mesh for the density of states): 21 s on 16 vCPUs (Intel Xeon)."]}}